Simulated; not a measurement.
{"formula": "Pr2RhNpO8", "space_group": "P-1", "property": "magnetic ground state among collinear orders", "method": {"name": "r²SCAN", "program": "our DFT code", "known_error": "On compounds of Ce, Yb and the actinides in our tests, it told rightly whether a magnet has a net moment or is an antiferromagnet in 29 of 41, and gave moments to 30 of 43 that have no magnetic order."}, "notes": ["The moments are spins alone, and a site's is that within a sphere whose radius is about 0.4 of its atom's shortest bond. That holds only a third to three quarters of a 4d or 5d ion's spin.", "A label such as O1 counts that element's sites, in the structure's order.", "Pr is calculated as trivalent, with its 4f electrons held in the core, so their moment and levels are left out. Its PAW file is pslibrary's, regenerated with an added f projector that was set by agreement with VASP.", "Pr's filled 4f level can really lie above the anions' bands, and narrow the gap greatly.", "A partly filled 5f shell has several states in r²SCAN, and a calculation can end in one that is up to 0.1 eV per atom above the lowest, with another gap and another ranking of the magnetic orders.", "The moments on neptunium are the spins alone, without the orbital moment, which opposes the spin and is usually as large or larger. The real moments on neptunium, and their order, may be quite different, or they may vanish.", "r²SCAN puts the filled 5f levels of neptunium too high and the empty ones too low, so the real gap may be much wider than r²SCAN's, as it was by 1.5 to 2 eV in our tests of three dioxides."], "caution": "Some of these results are doubtful; see the notes after them.", "values": {"magnetic_order_without_4f_moments": "ferrimagnetic", "kind_of_order_is_decided_in_this_method": true, "net_moment_without_4f_moments_μB_per_formula_unit": 0.0, "site_moments_without_4f_moments_μB": {"Rh": 0.52, "Np": -1.01, "O1": 0.13, "O2": 0.09, "O3": 0.06, "O4": 0.03}, "list_of_orders": [{"order": "the ground state's order (spins opposed in all of the Np–Rh pairs at 3.12 Å, none of the Rh–Rh pairs at 5.21 Å, all of the Np–Rh pairs at 6.04 Å and none of the Rh–Rh pairs at 6.05 Å)", "energy_meV_per_magnetic_atom": 0}, {"order": "spins opposed in all of the Np–Rh pairs at 3.12 Å, none of the Rh–Rh pairs at 5.21 Å, none of the Np–Rh pairs at 6.04 Å and all of the Rh–Rh pairs at 6.05 Å", "energy_meV_per_magnetic_atom": 0.4}, {"order": "spins opposed in all of the Np–Rh pairs at 3.12 Å, all of the Rh–Rh pairs at 5.21 Å, all of the Np–Rh pairs at 6.04 Å and none of the Rh–Rh pairs at 6.05 Å", "energy_meV_per_magnetic_atom": 0.7}]}, "structure": {"cell": {"a": 5.206, "b": 6.049, "c": 6.246, "alpha": 74.87, "beta": 75.25, "gamma": 70.91}, "sites": [["Pr", "2i", 0.389, 0.3473, 0.8283], ["Rh", "1a", 0, 0, 0], ["Np", "1b", 0, 0, 0.5], ["O", "2i", 0.209, 0.6607, 0.0346], ["O", "2i", 0.224, 0.0797, 0.694], ["O", "2i", 0.248, 0.6765, 0.5219], ["O", "2i", 0.2512, 0.0638, 0.1662]], "relaxed_in": "r²SCAN", "starting_structure": "a calculated one from the Alexandria database"}, "ground_state": {"method": "r²SCAN", "program": "our DFT code", "energy_above_hull_meV_per_atom": 4}, "notes_on_the_results": {"notes": ["By their coarse meshes of k-points, the list's energies can be several meV off.", "Spins are opposed in all of the Np–Rh pairs at 3.12 Å.", "This is the lowest state found from 13 collinear starts. The list's distances and energies, per Rh or Np atom, are from rougher runs with fewer k-points, on the structure relaxed from parallel spins. Some spins of a parallel start turned over by themselves, so there is no relaxed parallel state to compare with. The list leaves out further states, from +1.1 up.", "Its bands and formation energy have no values with spin–orbit coupling, since VASP, which has to add it for this crystal, doesn't find our DFT code's moments in r²SCAN.", "The ground state leaves out spin–orbit coupling, which is strong on Rh, and can change or remove the moments, and with them the order and any gap."]}}